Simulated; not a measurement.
{"formula": "Ba3RhAu", "space_group": "P2_1/m", "property": "Bader charges", "method": {"name": "r²SCAN, with Bader's analysis of the density", "program": "our DFT code", "known_error": "In our tests on over 100 crystals, our DFT code's and VASP's mean charges of an element differed by 0.01 e in the median, and by about 0.3 e at most, in perchlorates, where our DFT code's match a calculation with all the electrons."}, "notes": ["Sites are numbered by element in the order of the structure's list, and are given only where an element's atoms differ by 0.05 e or more.", "A Bader charge is not an oxidation state: in a salt it's usually smaller, and in an alloy it also counts how the atoms share the space.", "Our own script averages the atoms' charges, and gives any maximum of the density on a bond between two like atoms of a non-metal or metalloid to those atoms.", "Electrons between the atoms, as in an electride, count as an atom's unless the density has a maximum there.", "The values leave out spin–orbit coupling."], "structure": {"cell": {"a": 8.802, "b": 4.6, "c": 9.48, "beta": 106.74}, "sites": [["Ba", "2e", 0.0999, 0.25, 0.2543], ["Ba", "2e", 0.3001, 0.25, 0.929], ["Ba", "2e", 0.6603, 0.25, 0.4127], ["Rh", "2e", 0.0452, 0.25, 0.5504], ["Au", "2e", 0.6169, 0.25, 0.7893]], "relaxed_in": "r²SCAN", "starting_structure": "a calculated one from the Alexandria database"}, "values": {"mean_charges_e": {"Ba": 0.96, "Rh": -1.25, "Au": -1.65}, "charges_of_unlike_sites_e": {"Ba1": 0.95, "Ba2": 0.89, "Ba3": 1.05}, "mean_basin_volumes_Å3": {"Ba": 35.0, "Rh": 31.4, "Au": 47.3}}, "ground_state": {"method": "r²SCAN", "program": "our DFT code", "energy_above_hull_meV_per_atom": 46, "magnetic_order": "none"}, "run_times": {"this_property": ["Our DFT code, r²SCAN single point with Bader charges (10 atoms, 252 k-points): 18 s on 16 vCPUs (AMD EPYC)."]}}